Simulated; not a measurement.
{"formula": "NpGeBr6", "space_group": "C2/m", "property": "magnetic ground state among collinear orders", "method": {"name": "r²SCAN+rVV10", "program": "dft", "known_error": "On compounds of Ce, Yb and the actinides in our tests, it told rightly whether a magnet has a net moment or is an antiferromagnet in 29 of 41, and gave moments to 30 of 43 that have no magnetic order."}, "notes": ["The moments are spins alone, and a site's is that within a sphere whose radius is about 0.4 of its atom's shortest bond.", "The values with spin–orbit coupling rest on a further run, with no atom moved and the spins started along c. All the others leave it out. A small change in an actinide's spin doesn't show that the coupling matters little.", "A partly filled 5f shell has several states in r²SCAN, and a calculation can end in one that is up to 0.1 eV per atom above the lowest, with another gap and another ranking of the magnetic orders.", "The moments on neptunium are the spins alone, without the orbital moment, which opposes the spin and is usually as large or larger. The real moments on neptunium, and their order, may be quite different, or they may vanish.", "r²SCAN puts the filled 5f levels of neptunium too high and the empty ones too low, so the real gap may be much wider than r²SCAN's, as it was by 1.5 to 2 eV in our tests of three dioxides."], "caution": "Some of these results are doubtful; see the notes after them.", "structure": {"cell": {"a": 6.865, "b": 11.579, "c": 6.859, "beta": 107.25}, "sites": [["Np", "2a", 0, 0, 0], ["Ge", "2d", 0, 0.5, 0.5], ["Br", "4i", 0.2509, 0, 0.7538], ["Br", "8j", 0.2478, 0.163, 0.2511]], "relaxed_in": "r²SCAN+rVV10", "starting_structure": "a calculated one from the Alexandria database"}, "values": {"magnetic_order": "antiferromagnetic", "kind_of_order_is_decided_in_this_method": true, "net_moment_μB_per_formula_unit": 0.0, "site_moments_μB": {"Np": [2.99, -2.99]}, "with_spin_orbit": {"sizes_of_spin_moments_μB": {"Np": 2.83}}, "without_it_on_the_same_k_points": {"sizes_of_spin_moments_μB": {"Np": 2.99}}, "list_of_orders": [{"order": "the ground state's order (spins opposed in none of the Np–Np pairs at 6.73 Å and half at 6.86 Å)", "energy_meV_per_magnetic_atom": -2.9}, {"order": "spins opposed in all of the Np–Np pairs at 6.73 Å and half at 6.86 Å", "energy_meV_per_magnetic_atom": -2.6}, {"order": "spins opposed in half of the Np–Np pairs at 6.73 Å and half at 6.86 Å", "energy_meV_per_magnetic_atom": -2.0}, {"order": "spins opposed in half of the Np–Np pairs at 6.73 Å and all at 6.86 Å", "energy_meV_per_magnetic_atom": -0.4}, {"order": "parallel spins", "energy_meV_per_magnetic_atom": 0}]}, "ground_state": {"method": "r²SCAN+rVV10", "program": "dft", "energy_above_hull_meV_per_atom": 83}, "notes_on_the_results": {"notes": ["By their coarse meshes of k-points, the list's energies can be several meV off.", "Spins are parallel out to 6.73 Å, and opposed in half of the Np–Np pairs at 6.86 Å and in all at 8.14 Å. The spins form alternating (001) layers, 6.6 Å apart. With its spins parallel, the net moment is 3.00 μB per formula unit, which counts the spin outside the spheres too.", "This is the lowest state found from 11 collinear starts. The list's distances and energies, per Np, are from rougher runs with fewer k-points, on the structure relaxed from parallel spins. With the full k-points, and relaxed only where that promised a gain, this state lies 2.4 meV per Np below parallel spins. Relaxing this order promised next to no gain, so its structure is the one to which the parallel start relaxed. The list leaves out further states, from +0.1 up."]}}